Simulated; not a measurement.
{"formula": "La5InGa2", "space_group": "I4/mcm", "property": "Bader charges", "method": {"name": "r²SCAN, with Bader's analysis of the density", "program": "our DFT code", "known_error": "In our tests on over 100 crystals, our DFT code's and VASP's mean charges of an element differed by 0.01 e in the median, and by about 0.3 e at most, in perchlorates, where our DFT code's match a calculation with all the electrons."}, "notes": ["Sites are numbered by element in the order of the structure's list, and are given only where an element's atoms differ by 0.05 e or more.", "A Bader charge is not an oxidation state: in a salt it's usually smaller, and in an alloy it also counts how the atoms share the space.", "Our own script averages the atoms' charges, and gives any maximum of the density on a bond between two like atoms of a non-metal or metalloid to those atoms.", "Electrons between the atoms, as in an electride, count as an atom's unless the density has a maximum there."], "caution": "The crystal's structure or ground state is in some doubt; see the notes after the results.", "structure": {"cell": {"a": 8.259, "c": 14.787}, "sites": [["La", "4c", 0, 0, 0], ["La", "16l", 0.1737, 0.6737, 0.1461], ["In", "4a", 0, 0, 0.25], ["Ga", "8h", 0.3844, 0.8844, 0]], "relaxed_in": "r²SCAN", "starting_structure": "a calculated one from the Alexandria database"}, "values": {"mean_charges_e": {"La": 1.04, "In": -2.0, "Ga": -1.59}, "charges_of_unlike_sites_e": {"La1": 1.11, "La2": 1.02}, "mean_basin_volumes_Å3": {"La": 29.1, "In": 42.5, "Ga": 32.0}}, "ground_state": {"method": "r²SCAN", "program": "our DFT code", "energy_above_hull_meV_per_atom": 7, "magnetic_order": "ferromagnetic", "kind_of_order_is_decided_in_this_method": false}, "notes_on_the_results": {"notes": ["The remaining notes are on the crystal's structure and ground state.", "DFT often gives a metal weak moments that the real one lacks, so this one's may not be real."]}, "run_times": {"this_property": ["Our DFT code, r²SCAN single point with Bader charges, 2 runs (16 atoms, 200 k-points, spin-polarised): 55 to 98 s each on 16 vCPUs (AMD EPYC)."]}}